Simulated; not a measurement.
{"formula": "Na3PaGe2Se6", "space_group": "C2/m", "property": "Bader charges", "method": {"name": "r²SCAN+rVV10, with Bader's analysis of the density", "program": "our DFT code", "known_error": "In our tests on over 100 crystals, our DFT code's and VASP's mean charges of an element differed by 0.01 e in the median, and by about 0.3 e at most, in perchlorates, where our DFT code's match a calculation with all the electrons."}, "notes": ["A Bader charge is not an oxidation state: in a salt it's usually smaller, and in an alloy it also counts how the atoms share the space.", "Our own script averages the atoms' charges, and gives any maximum of the density on a bond between two like atoms of a non-metal or metalloid to those atoms.", "The values leave out spin–orbit coupling.", "The remaining notes are on the crystal's structure and ground state.", "Few compounds of Pa have been made, so a missing competing phase is likelier than usual.", "The gap in r²SCAN+rVV10 is typically 20 to 30% too narrow, by our tests.", "With spin–orbit coupling a gap in r²SCAN+rVV10 is usually too narrow, so it needn't be nearer the real one than the gap without."], "values": {"mean_charges_e": {"Na": 0.85, "Pa": 2.14, "Ge": 0.79, "Se": -1.05}, "mean_basin_volumes_Å3": {"Na": 9.6, "Pa": 20.1, "Ge": 18.1, "Se": 34.7}}, "structure": {"cell": {"a": 7.096, "b": 12.29, "c": 7.128, "beta": 109.34}, "sites": [["Na", "2a", 0, 0, 0], ["Na", "4g", 0, 0.3286, 0], ["Pa", "2d", 0, 0.5, 0.5], ["Ge", "4h", 0, 0.1653, 0.5], ["Se", "4i", 0.2472, 0, 0.7259], ["Se", "8j", 0.2392, 0.3362, 0.7259]], "relaxed_in": "r²SCAN+rVV10", "starting_structure": "a calculated one from the Alexandria database"}, "ground_state": {"method": "r²SCAN+rVV10", "program": "our DFT code", "energy_above_hull_meV_per_atom": 19, "magnetic_order": "none"}, "run_times": {"this_property": ["Our DFT code, r²SCAN+rVV10 single point with Bader charges (12 atoms, 135 k-points): 10 s on 16 vCPUs (AMD EPYC)."]}}